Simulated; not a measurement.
{"formula": "Ba6SrZr(BO3)6", "space_group": "R-3", "property": "infrared spectrum", "method": {"name": "r²SCAN, from the harmonic vibrations at Γ and the Born charges", "program": "dft", "known_error": "In our tests of r²SCAN on 200 measured infrared and Raman lines of 41 crystals, half of the frequencies were within 1.6% and nine in ten within 7%, soft ones worst, but no intensity was compared with a measurement."}, "notes": ["By symmetry, the optical modes are 15Ag + 15Eg, seen in Raman spectra alone; and 16Au + 16Eu, seen in infrared spectra alone.", "Only a few kinds of bond are examined in naming a mode's motion, so it may also stretch others.", "The lines are at their harmonic, transverse frequencies. Stability away from Γ wasn't calculated. Intensities are areas, averaged over directions and for a mole of the formula as it's written. A relative one has the largest as 100, and is null where symmetry forbids the line. Brackets give the direction of the field that is absorbed. Only the main shares of the kinetic energy are given.", "The remaining notes are on the crystal's structure and ground state.", "The gap in r²SCAN is typically 20 to 30% too narrow, by our tests."], "caution": "Some of these results are doubtful; see the notes after them.", "structure": {"cell": {"a": 12.982, "c": 9.627}, "sites": [["Ba", "18f", 0.0371, 0.4678, 0.3092], ["Sr", "3a", 0, 0, 0], ["Zr", "3b", 0, 0, 0.5], ["B", "18f", 0.0596, 0.1925, 0.2433], ["O", "18f", 0.0092, 0.2575, 0.1995], ["O", "18f", 0.0377, 0.8692, 0.1605], ["O", "18f", 0.0423, 0.1517, 0.3822]], "relaxed_in": "r²SCAN", "starting_structure": "a calculated one from the Materials Cloud three-dimensional crystals database, as copied in the data set Massive Atomic Diversity"}, "values": {"infrared_active_lines": 32, "strongest_line_cm-1": 1134, "its_intensity_km_per_mol": 7013, "total_intensity_km_per_mol": 26554, "highest_polar_longitudinal_frequency_cm-1": 1346, "lines": [{"frequency_cm-1": 68, "symmetry": "Ag", "relative_intensity": null, "raman_active": true, "kinetic_energy": "Ba 93%"}, {"frequency_cm-1": 72, "symmetry": "Au (∥ c)", "relative_intensity": 0, "raman_active": false, "kinetic_energy": "Ba 88%"}, {"frequency_cm-1": 72, "symmetry": "Eu (⊥ c)", "relative_intensity": 1, "raman_active": false, "kinetic_energy": "Ba 91%"}, {"frequency_cm-1": 78, "symmetry": "Eg", "relative_intensity": null, "raman_active": true, "kinetic_energy": "Ba 98%"}, {"frequency_cm-1": 86, "symmetry": "Ag", "relative_intensity": null, "raman_active": true, "kinetic_energy": "Ba 88%"}, {"frequency_cm-1": 89, "symmetry": "Eu (⊥ c)", "relative_intensity": 1, "raman_active": false, "kinetic_energy": "Ba 65%, Sr 24%"}, {"frequency_cm-1": 99, "symmetry": "Au (∥ c)", "relative_intensity": 2, "raman_active": false, "kinetic_energy": "Ba 43%, Sr 25%, O 25%"}, {"frequency_cm-1": 101, "symmetry": "Eg", "relative_intensity": null, "raman_active": true, "kinetic_energy": "Ba 93%"}, {"frequency_cm-1": 109, "symmetry": "Ag", "relative_intensity": null, "raman_active": true, "kinetic_energy": "Ba 96%"}, {"frequency_cm-1": 119, "symmetry": "Au (∥ c)", "relative_intensity": 0, "raman_active": false, "kinetic_energy": "Ba 75%"}, {"frequency_cm-1": 129, "symmetry": "Eg", "relative_intensity": null, "raman_active": true, "kinetic_energy": "Ba 93%"}, {"frequency_cm-1": 129, "symmetry": "Eu (⊥ c)", "relative_intensity": 5, "raman_active": false, "kinetic_energy": "Sr 39%, O 23%, Zr 18%"}, {"frequency_cm-1": 143, "symmetry": "Eu (⊥ c)", "relative_intensity": 9, "raman_active": false, "kinetic_energy": "O 50%, Ba 33%"}, {"frequency_cm-1": 146, "symmetry": "Ag", "relative_intensity": null, "raman_active": true, "kinetic_energy": "O 81%", "motion": "shifts BO₃ groups"}, {"frequency_cm-1": 147, "symmetry": "Au (∥ c)", "relative_intensity": 4, "raman_active": false, "kinetic_energy": "O 44%, Sr 39%"}, {"frequency_cm-1": 156, "symmetry": "Eg", "relative_intensity": null, "raman_active": true, "kinetic_energy": "O 81%, B 15%", "motion": "shifts BO₃ groups"}, {"frequency_cm-1": 165, "symmetry": "Eu (⊥ c)", "relative_intensity": 16, "raman_active": false, "kinetic_energy": "O 68%"}, {"frequency_cm-1": 175, "symmetry": "Au (∥ c)", "relative_intensity": 2, "raman_active": false, "kinetic_energy": "O 73%, Ba 15%", "motion": "shifts BO₃ groups"}, {"frequency_cm-1": 181, "symmetry": "Ag", "relative_intensity": null, "raman_active": true, "kinetic_energy": "O 87%", "motion": "turns BO₃ groups"}, {"frequency_cm-1": 187, "symmetry": "Eu (⊥ c)", "relative_intensity": 5, "raman_active": false, "kinetic_energy": "O 74%", "motion": "shifts BO₃ groups"}, {"frequency_cm-1": 190, "symmetry": "Ag", "relative_intensity": null, "raman_active": true, "kinetic_energy": "O 90%", "motion": "turns BO₃ groups"}, {"frequency_cm-1": 193, "symmetry": "Eg", "relative_intensity": null, "raman_active": true, "kinetic_energy": "O 93%", "motion": "turns BO₃ groups"}, {"frequency_cm-1": 195, "symmetry": "Au (∥ c)", "relative_intensity": 0, "raman_active": false, "kinetic_energy": "O 66%, Zr 18%"}, {"frequency_cm-1": 211, "symmetry": "Eg", "relative_intensity": null, "raman_active": true, "kinetic_energy": "O 91%", "motion": "turns BO₃ groups"}, {"frequency_cm-1": 220, "symmetry": "Eu (⊥ c)", "relative_intensity": 2, "raman_active": false, "kinetic_energy": "O 86%", "motion": "turns BO₃ groups"}, {"frequency_cm-1": 222, "symmetry": "Au (∥ c)", "relative_intensity": 3, "raman_active": false, "kinetic_energy": "O 78%", "motion": "turns BO₃ groups"}, {"frequency_cm-1": 240, "symmetry": "Au (∥ c)", "relative_intensity": 6, "raman_active": false, "kinetic_energy": "O 75%, Zr 20%", "motion": "turns BO₃ groups"}, {"frequency_cm-1": 246, "symmetry": "Ag", "relative_intensity": null, "raman_active": true, "kinetic_energy": "O 84%", "motion": "shifts BO₃ groups"}, {"frequency_cm-1": 249, "symmetry": "Eu (⊥ c)", "relative_intensity": 12, "raman_active": false, "kinetic_energy": "O 74%"}, {"frequency_cm-1": 249, "symmetry": "Eg", "relative_intensity": null, "raman_active": true, "kinetic_energy": "O 87%", "motion": "shifts BO₃ groups"}, {"frequency_cm-1": 267, "symmetry": "Eg", "relative_intensity": null, "raman_active": true, "kinetic_energy": "O 90%", "motion": "turns BO₃ groups"}, {"frequency_cm-1": 279, "symmetry": "Eu (⊥ c)", "relative_intensity": 0, "raman_active": false, "kinetic_energy": "O 78%"}, {"frequency_cm-1": 292, "symmetry": "Au (∥ c)", "relative_intensity": 2, "raman_active": false, "kinetic_energy": "O 77%"}, {"frequency_cm-1": 304, "symmetry": "Eg", "relative_intensity": null, "raman_active": true, "kinetic_energy": "O 90%", "motion": "shifts BO₃ groups"}, {"frequency_cm-1": 313, "symmetry": "Au (∥ c)", "relative_intensity": 17, "raman_active": false, "kinetic_energy": "O 77%, Zr 18%"}, {"frequency_cm-1": 322, "symmetry": "Eu (⊥ c)", "relative_intensity": 20, "raman_active": false, "kinetic_energy": "O 62%, Zr 33%"}, {"frequency_cm-1": 331, "symmetry": "Ag", "relative_intensity": null, "raman_active": true, "kinetic_energy": "O 89%", "motion": "turns BO₃ groups"}, {"frequency_cm-1": 350, "symmetry": "Ag", "relative_intensity": null, "raman_active": true, "kinetic_energy": "O 91%"}, {"frequency_cm-1": 559, "symmetry": "Au (∥ c)", "relative_intensity": 0, "raman_active": false, "kinetic_energy": "O 92%", "motion": "bends BO₃ groups"}, {"frequency_cm-1": 561, "symmetry": "Eg", "relative_intensity": null, "raman_active": true, "kinetic_energy": "O 92%", "motion": "bends BO₃ groups"}, {"frequency_cm-1": 562, "symmetry": "Eu (⊥ c)", "relative_intensity": 4, "raman_active": false, "kinetic_energy": "O 92%", "motion": "bends BO₃ groups"}, {"frequency_cm-1": 565, "symmetry": "Ag", "relative_intensity": null, "raman_active": true, "kinetic_energy": "O 93%", "motion": "bends BO₃ groups"}, {"frequency_cm-1": 604, "symmetry": "Au (∥ c)", "relative_intensity": 0, "raman_active": false, "kinetic_energy": "O 89%", "motion": "bends BO₃ groups"}, {"frequency_cm-1": 612, "symmetry": "Eg", "relative_intensity": null, "raman_active": true, "kinetic_energy": "O 89%", "motion": "bends BO₃ groups"}, {"frequency_cm-1": 615, "symmetry": "Eu (⊥ c)", "relative_intensity": 2, "raman_active": false, "kinetic_energy": "O 89%", "motion": "bends BO₃ groups"}, {"frequency_cm-1": 622, "symmetry": "Ag", "relative_intensity": null, "raman_active": true, "kinetic_energy": "O 83%, B 17%", "motion": "bends BO₃ groups"}, {"frequency_cm-1": 742, "symmetry": "Eu (⊥ c)", "relative_intensity": 14, "raman_active": false, "kinetic_energy": "B 80%, O 19%", "motion": "bends BO₃ groups"}, {"frequency_cm-1": 748, "symmetry": "Au (∥ c)", "relative_intensity": 0, "raman_active": false, "kinetic_energy": "B 80%, O 20%", "motion": "bends BO₃ groups"}, {"frequency_cm-1": 755, "symmetry": "Eg", "relative_intensity": null, "raman_active": true, "kinetic_energy": "B 79%, O 21%", "motion": "bends BO₃ groups"}, {"frequency_cm-1": 761, "symmetry": "Ag", "relative_intensity": null, "raman_active": true, "kinetic_energy": "B 77%, O 23%", "motion": "bends BO₃ groups"}, {"frequency_cm-1": 908, "symmetry": "Au (∥ c)", "relative_intensity": 12, "raman_active": false, "kinetic_energy": "O 95%", "motion": "stretches B–O"}, {"frequency_cm-1": 914, "symmetry": "Eu (⊥ c)", "relative_intensity": 4, "raman_active": false, "kinetic_energy": "O 97%", "motion": "stretches B–O symmetrically"}, {"frequency_cm-1": 919, "symmetry": "Eg", "relative_intensity": null, "raman_active": true, "kinetic_energy": "O 98%", "motion": "stretches B–O symmetrically"}, {"frequency_cm-1": 943, "symmetry": "Ag", "relative_intensity": null, "raman_active": true, "kinetic_energy": "O 100%", "motion": "stretches B–O symmetrically"}, {"frequency_cm-1": 1134, "symmetry": "Au (∥ c)", "relative_intensity": 100, "raman_active": false, "kinetic_energy": "B 74%, O 26%", "motion": "stretches B–O antisymmetrically"}, {"frequency_cm-1": 1137, "symmetry": "Eg", "relative_intensity": null, "raman_active": true, "kinetic_energy": "B 72%, O 28%", "motion": "stretches B–O antisymmetrically"}, {"frequency_cm-1": 1166, "symmetry": "Eu (⊥ c)", "relative_intensity": 32, "raman_active": false, "kinetic_energy": "B 72%, O 28%", "motion": "stretches B–O antisymmetrically"}, {"frequency_cm-1": 1241, "symmetry": "Ag", "relative_intensity": null, "raman_active": true, "kinetic_energy": "B 68%, O 32%", "motion": "stretches B–O antisymmetrically"}, {"frequency_cm-1": 1293, "symmetry": "Eu (⊥ c)", "relative_intensity": 99, "raman_active": false, "kinetic_energy": "B 75%, O 25%", "motion": "stretches B–O antisymmetrically"}, {"frequency_cm-1": 1304, "symmetry": "Eg", "relative_intensity": null, "raman_active": true, "kinetic_energy": "B 74%, O 26%", "motion": "stretches B–O antisymmetrically"}, {"frequency_cm-1": 1304, "symmetry": "Ag", "relative_intensity": null, "raman_active": true, "kinetic_energy": "B 74%, O 26%", "motion": "stretches B–O antisymmetrically"}, {"frequency_cm-1": 1314, "symmetry": "Au (∥ c)", "relative_intensity": 1, "raman_active": false, "kinetic_energy": "B 74%, O 26%", "motion": "stretches B–O antisymmetrically"}]}, "ground_state": {"method": "r²SCAN", "program": "dft", "energy_above_hull_meV_per_atom": 0, "magnetic_order": "none"}, "notes_on_the_results": {"notes": ["The second strongest line, at 1293 cm⁻¹, is 99% as strong as the strongest, so a small error could make them change places.", "The Born charges, as means over directions and each element's atoms, are 2.68 for Ba, 2.54 for Sr, 5.15 for Zr, 2.12 for B and −2.03 for O. A line's dipole needn't follow from the mean Born charges, since their principal values run from 0.51 to 3.15 for B and from −3.56 to −1.32 for O."]}, "run_times": {"this_property": ["r²SCAN DFPT Γ-point phonons, permittivity and Born charges with their ground state (32 atoms, 3×3×3 k-mesh, further k-points of its own for the field's response): 65 s on 16 vCPUs (AMD EPYC)."]}}